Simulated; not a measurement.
{"formula": "OsB2", "space_group": "Pmmn", "property": "relaxed structure and ground state", "method": {"name": "vdW-DF3-opt2", "program": "VASP 6.6.1", "in_general": "The crystal is relaxed with density functional theory in VASP, a plane-wave PAW code, using vdW-DF3-opt2, a nonlocal van der Waals functional, with spin. DFT starts from a learned potential's guess (PET-MAD or PET-OMat) where that lies near the starting structure, and from the starting structure too where the guess goes far. A few collinear magnetic orders are tried wherever a moment survives, and the relaxation keeps the starting symmetry unless such an order lowers it. All this is at 0 K, for perfectly ordered crystals, without zero-point energy, spin–orbit coupling or a Hubbard U. VASP gives the energies, forces and stresses, and our own optimiser moves the atoms and the cell, with the stress corrected for the finite cutoff."}, "structure": {"origin_choice": 2, "cell": {"a": 2.875, "b": 4.687, "c": 4.085}, "sites": [["Os", "2a", 0.25, 0.25, 0.1544], ["B", "4e", 0.25, 0.0564, 0.6385]], "relaxed_in": "vdW-DF3-opt2", "starting_structure": "a measured one from the Crystallography Open Database", "before_relaxation": {"space_group": "Pmmn", "origin_choice": 2, "cell": {"a": 2.872, "b": 4.684, "c": 4.076}, "sites": [["Os", "2a", 0.25, 0.25, 0.1535], ["B", "4e", 0.25, 0.058, 0.632]]}}, "values": {"volume_Å3_per_atom": 9.17, "density_g_per_cm3": 12.78, "formation_energy_eV_per_atom": -0.199, "band_gap_eV": 0.0, "magnetic_order": "none"}, "measured": ["Measured at an unlisted temperature: a = 2.872 Å, b = 4.684 Å and c = 4.076 Å (Acta Chemica Scandinavica, 1963; COD 1510804). The relaxed volume is 0.4% larger. In the measured cell, the relaxed fractional coordinates put every atom within 0.03 Å of its measured place."], "notes_on_the_results": {"notes": ["Relaxed OsB₂: space group Pmmn, 6 atoms in the primitive cell, 9.17 Å³ per atom, 12.78 g/cm³", "Neighbours: Os has 8 B (2 at 2.18, 4 at 2.20 and 2 at 2.29 Å) and 6 Os (2 at 2.87 and 4 at 3.02 Å). B has 3 B (1 at 1.81 and 2 at 1.90 Å) and 4 Os (1 at 2.18, 2 at 2.20 and 1 at 2.29 Å).", "Formation energy: −0.199 eV per atom, from hcp Os (space group P6_3/mmc) and α-rhombohedral B (space group R-3m).", "Magnetism: no moments. No lower state came from starting with parallel spins.", "Band gap (vdW-DF3-opt2): none, so it is a metal. The density of states at the Fermi level, averaged over about 0.1 eV, is 0.20 per eV per atom."]}, "run_times": {"this_calculation": ["VASP, vdW-DF3-opt2 single point, 4 runs (6 atoms): from 22 s (400 k-points, light settings) to 60 s (90 k-points, spin-polarised, light settings) on 16 vCPUs, summing to 2.7 min.", "The learned potential PET-OMat, finite-difference Hessian to precondition DFT's relaxation, 2 runs (6 atoms): 9 s each on 4 vCPUs (AMD EPYC).", "VASP, vdW-DF3-opt2 relaxation, 2 runs (6 atoms): 87 s (350 k-points, 4 steps) and 99 s (840 k-points, 3 steps) on 16 vCPUs (AMD EPYC).", "VASP, vdW-DF3-opt2 single point with band energies (6 atoms, 756 k-points, bands at 345 k-points): 56 s on 16 vCPUs (AMD EPYC).", "Together these used 1.8 vCPU-hours."]}}